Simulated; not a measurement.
{"formula": "Sr3As4", "space_group": "Fdd2", "property": "point defect", "of": {"defect": "Se on As's site", "site": ["As", "16b", 0.0859, 0.3299, 0.4811]}, "method": {"name": "r²SCAN+rVV10 supercell at one k-point, searched from several starting structures in PBEsol, corrected for its size, and set against HSE06's band edges", "program": "VASP 6.6.1, with our DFT code for the band edges and the permittivity, and pydefect 0.10.1 for the correction", "known_error": "Twenty donors' levels were 0.15 eV from measured ones on average, but the seven deeper than 0.1 eV were 0.4 off and the worst 1.4; formation energies were 0.5 eV off for Schottky and Frenkel pairs, nearly all in halides, and a like calculation of neutral oxygen vacancies was 0.8 eV off."}, "notes": ["Charges from +1 to −1 were calculated, in a supercell of 56 atoms whose images lie 12.0 Å apart. There, at one mean-value k-point, away from Γ, VASP relaxed eleven defect structures with PBEsol, and then, with r²SCAN+rVV10, the best at each charge that the defect held. A relaxation stops, often at its first step in the second functional, once it is predicted to gain under 4 meV more in the first or 8 meV in the second, and that gain is counted. One that runs out of steps may have up to 50 meV left. The size correction (after Kumagai and Oba) uses a static permittivity of 13.5 to 18.7 by axis. Of two sites it is on the one that is lowest at a charge of +1, by 0.73 eV in PBEsol. Its other charges were started only there, and on another site its levels may differ.", "Only the nearest neighbours are listed, so longer bonds may be left out."], "caution": "Some of these results are doubtful; see the notes after them.", "values": {"host_band_gap_eV": 1.14, "stable_charges": null, "transition_levels": [{"charges": "+1/0", "above_valence_band_eV": null, "below_conduction_band_eV": null}, {"charges": "0/-1", "above_valence_band_eV": null, "below_conduction_band_eV": null}], "formation_energy_with_fermi_level_at_valence_band_top_eV": {"+1": 0.59, "0": null, "-1": 1.72}, "formation_energy_with_fermi_level_in_mid_gap_eV": null, "growth_for_these_energies": {"favours_the_defect": "most", "chemical_potentials_from_elements_at_0_K_eV": {"Se": -2.28, "As": -0.16}, "in_equilibrium_with": ["solid SrAs₃ from the Materials Project", "solid SrSe from the Materials Project"]}}, "structure": {"cell": {"a": 14.845, "b": 17.854, "c": 5.975}, "sites": [["Sr", "8a", 0, 0, 0], ["Sr", "16b", 0.002, 0.1672, 0.4745], ["As", "16b", 0.0859, 0.3299, 0.4811], ["As", "16b", 0.0859, 0.4978, 0.001]], "relaxed_in": "r²SCAN+rVV10", "starting_structure": "a measured one from the Crystallography Open Database"}, "ground_state": {"method": "r²SCAN+rVV10", "program": "our DFT code", "energy_above_hull_meV_per_atom": 0, "magnetic_order": "none"}, "notes_on_the_results": {"notes": ["Aligned by the mean electrostatic potential, HSE06's valence-band top lies 0.17 eV below r²SCAN+rVV10's, and its conduction-band bottom 0.16 eV above r²SCAN+rVV10's, whose gap is 0.81 eV with the supercell's settings. Unless it is said below, a deep level stays put while those edges move, so its depth changes by that edge's shift.", "The level (0/−1) isn't settled: at a charge of 0, its hole might trap itself in so polar a crystal, and no distortion that would trap it was calculated. Whatever that state's energy, the charges +1 and −1 cross 0.56 eV above the valence-band top and 0.58 eV below the conduction-band bottom, so the acceptor level is at least that deep. The charge of +1 may not be stable at all, since the state at a charge of 0 may lie lower.", "At a charge of +1, it has 1 As at 2.60 Å and 1 Sr at 3.15 Å, where As had 1 As at 2.47 Å and 1 Sr at 3.14 Å. At a charge of −1, it has 6 Sr at 3.02 to 3.30 Å and 1 As at 3.43 Å, where As had 1 As at 2.47 Å and 4 Sr at 3.14 to 3.22 Å, and lies 0.4 Å off the site.", "Not every starting structure settled in the search for a distortion that traps an electron at a charge of +1, so a lower state at a charge of 0 may have been missed.", "These further numbers aren't settled. A state at a charge of 0 isn't counted, since a carrier might trap itself more deeply. If it is counted, then by r²SCAN+rVV10's own states, at +1, 0 and −1, (+1/0) lies 0.42 eV above the valence-band top, and (0/−1) lies 0.44 eV below the conduction-band bottom. The formation energy in mid-gap is then 1.01 eV, under the conditions of growth that favour the defect most.", "There is only a bound on the energy at a charge of 0, so the levels on either side aren't settled, and nor is the energy in mid-gap.", "These numbers aren't settled, and are only for information. The charges that came out stable are +1 and −1. With the Fermi level at the valence-band top, the formation energy came out at 1.66 eV or less at a charge of 0. A bound isn't a run's energy, but that of the next charge with a weakly bound carrier added. Counted from the valence-band top, the runs put the level (+1/−1) at 0.56 eV. In mid-gap the formation energy came out at 1.15 eV.", "The remaining notes are on the crystal's structure and ground state.", "At its size, the gap in r²SCAN+rVV10 is typically 20 to 40% too narrow, by our tests, and can be under half the real one."]}, "run_times": {"this_property": ["Our DFT code, r²SCAN single point, 2 runs (14 atoms): 14 s (24 k-points) and 41 s (160 k-points) on 4 vCPUs (AMD EPYC).", "Our DFT code, r²SCAN single point with band energies (14 atoms, 81 k-points, bands at 89 k-points): 86 s on 16 vCPUs (Intel Xeon).", "Our DFT code, r²SCAN single point with band energies, 2 runs (14 atoms): 36 s (75 k-points, bands at 4 k-points) and 38 s (81 k-points, bands at 18 k-points) on 4 vCPUs (AMD EPYC).", "Our DFT code, HSE06 single point with band energies (14 atoms, 45 k-points, bands at 3 k-points): 6.7 min on 16 vCPUs (Intel Xeon).", "Our DFT code, r²SCAN DFPT Γ-point phonons, permittivity and Born charges with their ground state (14 atoms, 81 k-points, further k-points of its own for the field's response): 3.0 min on 16 vCPUs (AMD EPYC).", "pydefect, finite-size charge corrections, 10 runs: 2 s each on 4 vCPUs, summing to 20 s.", "Its runs, timed or not, include those on the perfect crystal, and any on an element, but not those behind its hull of competing phases."]}}